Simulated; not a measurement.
{"material": "amorphous Si₇₁Al₂₉ oxide", "family": "silicate glasses and oxynitrides", "design": {"base": "Si", "second": "Al", "second_percent": 29, "third": null, "third_percent": 0, "fourth": null, "fourth_percent": 0, "nitrogen": 0}, "nominal_atomic_percent": {"Al": 10.16, "O": 64.97, "Si": 24.87}, "method": "One cell of this glass, which learned potentials quenched from the melt and DFT then relaxed. One cell's values scatter about the glass's. Springs kept the hot anions from pairing. So fast a quench leaves more disorder than a real glass has, and the composition may really crystallise or unmix. VASP then calculated the cells in r²SCAN+rVV10 at one k-point, without spin. A cell counts as relaxed if no force is over 0.15 eV/Å. A learned potential proposes how the ions follow a strain or a field, and directions in which it slides are pinned. That can leave one cell's modulus a fifth too high. The moduli are Voigt's averages, an upper bound. Neighbours are counted within 1.32 times the cation's usual distance to its three nearest anions, and their means are over the cations. The mean bond length averages each kind of bond's median. The formation energy is from the elements' crystals and molecules, whose runs had their own cutoff and k-meshes, with no correction. The electrons' responses are plain r²SCAN's. The spectrum is of independent electrons on a finer mesh, with the empty bands raised by HSE06's shift. Tauc's line is fitted where α is 30,000 to 200,000 per cm, and no gap is given where it ends well below the cells' lowest transitions. The index is at 633 nm, from ε∞ in a finite field, with that spectrum's dispersion.", "check_against_measurements": {"summary": "Against measurements on dense films and bulk glasses of oxides and oxynitrides, this method's mean error, and its root-mean-square error in a change, were: density 1% low and 5% (45 cases); Young's modulus 18% low and 21% (29 cases); index 1% high and 3% (34 cases); dielectric constant κ 3% low and 37% (76 cases); Tauc gap 13% low and 23% (31 cases, and 1 with no value). Over amorphous materials of all sorts, they were 1% high and 2% for 50 bond lengths, and 1% high and 13% for 53 coordination numbers. No formation energy or thermal conductivity was compared.", "properties": {"density": {"bar": "met", "least_change_taken_as_resolved": "12%"}, "Young's modulus": {"bar": "missed, with an error in a change of 21% (23% among films), against a bar of 11% and 64% for predicting no change", "least_change_taken_as_resolved": "26%"}, "refractive index": {"bar": "missed, with an error in a change of 4.1% among films, against a bar of 3.5% and 19% for predicting no change", "least_change_taken_as_resolved": "7%"}, "dielectric constant κ": {"bar": "missed, with an error in a change of 37% (45% among films), against a bar of 15% and 90% for predicting no change", "least_change_taken_as_resolved": "57%"}, "Tauc gap": {"bar": "missed, with an error in a change of 23%, against a bar of 9% and 39% for predicting no change", "least_change_taken_as_resolved": "26%"}, "mean bond length": {"bar": "missed, with an error in a change of 2.7% among films, against a bar of 2% and 22% for predicting no change", "least_change_taken_as_resolved": "4%"}, "mean coordination number": {"bar": "missed, with an error in a change of 13% (15% among films), against a bar of 10% and 69% for predicting no change", "least_change_taken_as_resolved": "17%"}}}, "atoms_in_the_cell": {"Al": 10, "O": 63, "Si": 24}, "density_g_per_cm3": 2.379, "youngs_modulus_gpa": 69.141, "mean_coordination": 4.059, "mean_bond_length_angstrom": 1.663, "formation_energy_ev_per_atom": -3.004, "bulk_modulus_gpa": 39.97, "shear_modulus_gpa": 28.531, "failures": [], "structure_from_the_learned_potential": {"cubic_cell_side_angstrom": 11.137, "positions_angstrom": {"Al": [[6.072, 7.907, 6.653], [3.982, 6.418, 4.65], [10.857, 5.218, 10.534], [10.639, 2.808, 3.336], [0.594, 4.933, 4.652], [5.363, 10.87, 6.275], [5.121, 2.166, 2.409], [5.542, 11.104, 0.669], [2.682, 9.336, 5.06], [5.97, 7.814, 3.417]], "O": [[9.973, 3.358, 1.828], [0.623, 5.694, 0.796], [9.868, 4.049, 7.237], [0.48, 5.215, 8.999], [7.122, 6.179, 1.01], [3.82, 3.329, 7.861], [0.606, 10.603, 1.417], [2.88, 7.708, 4.773], [0.788, 1.058, 10.618], [2.103, 7.542, 7.879], [10.458, 3.18, 10.347], [9.63, 1.06, 0.615], [1.169, 3.437, 3.694], [9.637, 6.655, 1.997], [6.239, 2.305, 3.695], [0.478, 6.158, 3.527], [3.093, 5.108, 3.921], [9.277, 5.939, 10.65], [1.371, 2.662, 8.626], [0.081, 9.814, 3.927], [5.565, 7.334, 5.066], [10.147, 3.949, 4.618], [0.839, 8.094, 1.93], [6.71, 9.616, 6.289], [8.915, 8.273, 5.853], [3.44, 1.254, 9.439], [8.453, 8.385, 0.565], [8.931, 10.733, 5.13], [0.867, 5.221, 6.321], [7.977, 3.028, 0.02], [5.529, 3.837, 5.819], [6.064, 1.247, 6.062], [4.823, 8.907, 2.682], [4.606, 0.322, 2.253], [10.039, 6.629, 7.52], [7.477, 8.445, 3.014], [10.385, 1.167, 3.66], [7.332, 7.09, 7.485], [4.728, 10.447, 10.482], [5.706, 3.997, 10.11], [4.265, 10.382, 4.837], [10.198, 10.199, 10.268], [0.162, 9.443, 8.107], [5.951, 3.958, 1.591], [5.307, 6.244, 2.917], [4.598, 7.921, 7.507], [3.749, 5.618, 6.469], [3.136, 3.746, 10.309], [4.502, 5.767, 0.437], [8.489, 5.626, 5.647], [7.966, 2.975, 5.618], [9.2, 10.241, 2.463], [3.536, 2.735, 2.707], [2.459, 9.972, 3.245], [6.979, 10.417, 1.183], [3.933, 5.89, 9.044], [2.542, 9.884, 9.117], [4.636, 10.743, 7.792], [5.711, 1.78, 0.654], [8.851, 10.196, 7.773], [2.06, 9.888, 6.51], [10.43, 0.983, 8.521], [3.09, 3.072, 5.398]], "Si": [[4.135, 10.224, 3.175], [2.804, 3.542, 3.844], [10.861, 0.063, 0.222], [8.0, 9.364, 1.798], [8.696, 6.881, 6.675], [10.963, 5.282, 7.551], [4.293, 4.885, 10.233], [0.174, 1.992, 9.443], [3.871, 10.832, 9.183], [6.437, 2.563, 5.262], [9.889, 10.799, 3.815], [9.05, 4.117, 5.827], [4.029, 3.935, 6.403], [1.744, 9.161, 7.903], [9.474, 2.654, 0.499], [0.132, 6.595, 2.049], [5.708, 5.603, 1.512], [8.632, 6.774, 0.725], [0.947, 9.54, 2.575], [2.939, 2.709, 9.064], [8.395, 9.738, 6.275], [3.535, 6.771, 7.755], [10.192, 10.476, 8.653], [6.403, 3.193, 0.186]]}}, "structure_relaxed_by_dft": {"cubic_cell_side_angstrom": 11.085, "positions_angstrom": {"Al": [[6.04, 7.864, 6.652], [3.973, 6.379, 4.621], [10.814, 5.175, 10.491], [10.582, 2.827, 3.323], [0.681, 4.918, 4.631], [5.331, 10.816, 6.248], [5.14, 2.161, 2.372], [5.516, 11.04, 0.66], [2.664, 9.305, 5.042], [5.963, 7.758, 3.421]], "O": [[9.899, 3.396, 1.827], [0.623, 5.659, 0.804], [9.863, 4.028, 7.234], [0.527, 5.205, 8.979], [7.058, 6.149, 1.024], [3.829, 3.291, 7.828], [0.636, 10.586, 1.405], [2.89, 7.68, 4.767], [0.783, 1.073, 10.542], [2.048, 7.506, 7.802], [10.418, 3.198, 10.297], [9.592, 1.088, 0.623], [1.174, 3.387, 3.657], [9.57, 6.619, 1.993], [6.251, 2.281, 3.67], [0.463, 6.148, 3.526], [3.001, 5.081, 3.953], [9.223, 5.876, 10.597], [1.36, 2.647, 8.537], [0.1, 9.795, 3.921], [5.559, 7.277, 5.065], [10.145, 3.957, 4.619], [0.812, 8.071, 1.905], [6.661, 9.562, 6.241], [8.894, 8.24, 5.82], [3.409, 1.227, 9.411], [8.396, 8.333, 0.528], [8.86, 10.693, 5.08], [0.93, 5.181, 6.308], [7.936, 3.041, 11.068], [5.536, 3.826, 5.782], [6.047, 1.239, 6.05], [4.827, 8.848, 2.663], [4.607, 0.326, 2.244], [10.035, 6.608, 7.484], [7.462, 8.399, 3.002], [10.312, 1.185, 3.62], [7.322, 7.09, 7.49], [4.686, 10.351, 10.448], [5.65, 4.005, 10.045], [4.253, 10.333, 4.816], [10.128, 10.165, 10.23], [0.113, 9.41, 8.051], [5.913, 3.917, 1.579], [5.245, 6.184, 2.946], [4.563, 7.877, 7.496], [3.743, 5.575, 6.44], [3.085, 3.705, 10.276], [4.432, 5.727, 0.467], [8.441, 5.593, 5.657], [7.971, 2.942, 5.61], [9.201, 10.17, 2.419], [3.562, 2.75, 2.661], [2.465, 9.916, 3.221], [6.967, 10.391, 1.182], [3.843, 5.867, 9.015], [2.493, 9.818, 9.083], [4.601, 10.679, 7.761], [5.697, 1.758, 0.612], [8.76, 10.165, 7.735], [2.026, 9.88, 6.476], [10.34, 0.999, 8.473], [3.118, 3.003, 5.357]], "Si": [[4.138, 10.167, 3.156], [2.8, 3.497, 3.814], [10.814, 0.084, 0.221], [7.974, 9.312, 1.772], [8.677, 6.858, 6.663], [10.964, 5.264, 7.528], [4.221, 4.866, 10.197], [0.158, 2.006, 9.372], [3.83, 10.752, 9.152], [6.443, 2.545, 5.24], [9.842, 10.76, 3.784], [9.045, 4.098, 5.821], [4.032, 3.897, 6.369], [1.694, 9.124, 7.852], [9.423, 2.678, 0.497], [0.118, 6.569, 2.045], [5.651, 5.563, 1.525], [8.573, 6.724, 0.714], [0.951, 9.509, 2.558], [2.917, 2.679, 9.015], [8.337, 9.696, 6.231], [3.481, 6.735, 7.708], [10.102, 10.44, 8.614], [6.362, 3.181, 0.149]]}}, "run_times": ["melt and quench on the learned potential PET-MAD-S 1.6, 3 runs (100 atoms): 3,756 to 4,648 s each on 4 vCPUs (Intel Xeon).", "r²SCAN+rVV10 relaxation in VASP, 6 runs (97 to 100 atoms): 275 to 786 s each on 16 vCPUs (AMD EPYC, Intel Xeon).", "r²SCAN response to a field in VASP, 4 runs (97 to 100 atoms): 789 to 2,468 s each on 16 vCPUs (AMD EPYC, Intel Xeon).", "r²SCAN response to a field in VASP (again, by damped steps, as the Born charges had missed their sum rule) (100 atoms): 1,087 s on 16 vCPUs (Intel Xeon).", "r²SCAN+rVV10 force constants in VASP, 4 runs (97 to 100 atoms): 350 to 526 s each on 16 vCPUs (AMD EPYC, Intel Xeon).", "r²SCAN+rVV10 elastic constants in VASP, 6 runs (97 to 100 atoms): 582 to 709 s each on 16 vCPUs (AMD EPYC, Intel Xeon).", "HSE06 levels in VASP, 4 runs (97 to 100 atoms): 104 to 177 s each on 16 vCPUs (AMD EPYC, Intel Xeon).", "r²SCAN optical spectrum in VASP, 4 runs (97 to 100 atoms): 331 to 830 s each on 16 vCPUs (AMD EPYC, Intel Xeon).", "melt and quench on the learned potential PET-MAD-S 1.6 (with VASP's single points, to correct its pressure), 3 runs (97 to 100 atoms): 5,642 to 8,806 s each on 4 vCPUs (AMD EPYC)."]}